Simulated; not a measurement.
{"formula": "Sc6NiAg2", "space_group": "Amm2", "property": "plasma frequency and Fermi velocity", "method": {"name": "r²SCAN", "program": "The DFT code and BoltzTraP2 26.3.1", "known_error": "In our tests on 28 metals, its plasma frequencies missed the measured ones by 13% in the median and were mostly too high, most of all in the magnets Fe and FeSn, at 1.7 and 2.6 times the measured."}, "notes": ["BoltzTraP2 interpolated the bands from 502 irreducible k-points. The sums over the Fermi surface are at 300 K, without spin–orbit coupling. The plasma frequency is Drude's, unscreened. All electrons are taken to have one mean free path λ, which isn't calculated. Correlations that make electrons heavier are left out.", "These are the figures of the magnetic order that is given, and can change much with that order.", "The remaining notes are on the crystal's structure and ground state.", "r²SCAN can give a metal moments that are too large, or that the real one lacks, and can choose the wrong order."], "structure": {"cell": {"a": 3.444, "b": 14.379, "c": 7.654}, "sites": [["Sc", "2a", 0, 0, 0], ["Sc", "2b", 0.5, 0, 0.366], ["Sc", "4d", 0, 0.1941, 0.3798], ["Sc", "4e", 0.5, 0.1245, 0.7147], ["Ni", "2a", 0, 0, 0.6234], ["Ag", "4e", 0.5, 0.1676, 0.0831]], "relaxed_in": "r²SCAN", "starting_structure": "a calculated one from the Alexandria database"}, "values": {"plasma_frequency_eV": 1.96, "rms_fermi_velocity_1e5_m_per_s": 1.76, "resistivity_times_mean_free_path_1e-16_ohm_m2": 25.4, "lowest_plasma_frequency_eV": 1.7, "highest_plasma_frequency_eV": 2.36, "resistivity_times_mean_free_path_along_best_axis_1e-16_ohm_m2": 20.0, "resistivity_times_mean_free_path_along_worst_axis_1e-16_ohm_m2": 29.5, "spin_polarisation_of_current_percent": 1}, "ground_state": {"method": "r²SCAN", "program": "dft", "energy_above_hull_meV_per_atom": 68, "magnetic_order": "ferromagnetic"}, "notes_on_the_results": {"notes": ["The plasma frequency is 2.36 eV along a, 1.76 along c and 1.70 along b, with a root mean square of 1.96.", "The resistivity times λ is 20.0 × 10⁻¹⁶ Ω m² along a, 29.1 along c and 29.5 along b, with a harmonic mean of 25.4.", "The mean plasma frequency is 1.40 eV for the majority spin and 1.38 eV for the minority spin, which add in squares. In these sums the two spins have 0.62 and 0.38 states per eV and atom, with root-mean-square velocities of 1.59 and 2.01 × 10⁵ m/s. With one relaxation time, the current's spin polarisation is 1%, in favour of the majority spin."]}, "run_times": {"this_property": ["r²SCAN single point with band energies, 5 runs (9 atoms, 448 k-points, spin-polarised): from 23 s (bands at 80 k-points) to 92 s (bands at 320 k-points) on 16 vCPUs, summing to 5.5 min.", "BoltzTraP2, band interpolation and Boltzmann transport, 3 runs (9 atoms, 18 bands): from 6 s (80 irreducible k-points) to 8 s (502 irreducible k-points) on 4 vCPUs (AMD EPYC), summing to 20 s.", "Together these used 90 vCPU-minutes."]}}